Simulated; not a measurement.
{"formula": "CeNiGe", "space_group": "P6_3/mmc", "property": "phonon spectrum", "method": {"name": "harmonic phonons by finite displacements in r²SCAN", "program": "Our DFT code for the forces and phonopy 4.13 for the interpolation, with our own scripts for the force constants and sums", "known_error": "In our tests of r²SCAN, 11 of 136 crystals with a measured structure had an imaginary mode, and in 7 crystals whose lowest mode was at 20i to 73i cm⁻¹, VASP's lay within 9 cm⁻¹ of it."}, "notes": ["The force constants are from frozen waves at 6 distinct wavevectors, on a superlattice that is at least 8 Å across.", "Its magnetic state has less symmetry than its space group, as has any distortion that comes with it, which can split modes, and where it makes two kinds of one named point, the softer is listed.", "The electrons are smeared by 0.15 eV, which weakens any anomaly that comes from the Fermi surface.", "The zone's boundary is listed only where a wave doubles the cell.", "The k-points can move a metal's low modes far: in our tests a denser mesh raised one by half in one metal, and made a large imaginary one real in another.", "The spectrum is that of this magnetic state, and weak moments that the real metal lacks could hide an instability.", "The dispersion's lines are in the reciprocal axes of the conventional cell, and run from Γ up to the wave that doubles the primitive cell. A point with * is interpolated, which is least sure for the lowest branches, and can make a real mode imaginary. On a superlattice under 10 Å across, a low mode with * can be off by half or more, as one was in our test of HfVGe. The moments make some equivalent directions unlike. Each line is only one of those, and its indices don't say which.", "A negative frequency is an imaginary one.", "The remaining notes are on the crystal's structure and ground state.", "r²SCAN leaves the 4f electron of trivalent Ce at the Fermi level, which can make an insulator a metal. A partly filled 4f shell has several states in r²SCAN, and a calculation can end in one that is up to 0.1 eV per atom above the lowest.", "In our tests on intermetallic compounds and pnictides of trivalent Ce, HSE06 closed so narrow a gap in about half, and widened it in most others. So the gap in r²SCAN can be too wide as well as too narrow, and the crystal may be a metal.", "r²SCAN can choose the wrong magnetic order, or give one to a crystal that really has none."], "caution": "Some of these results are doubtful; see the notes after them.", "structure": {"cell": {"a": 4.168, "c": 7.641}, "sites": [["Ce", "2a", 0, 0, 0], ["Ni", "2c", "1/3", "2/3", 0.25], ["Ge", "2d", "1/3", "2/3", 0.75]], "relaxed_in": "r²SCAN", "starting_structure": "a calculated one from the Materials Project"}, "values": {"has_imaginary_modes": null, "most_imaginary_frequency_cm-1": null, "most_imaginary_at": null, "highest_frequency_cm-1": null, "optical_frequencies_at_gamma_cm-1": null, "frequencies_at_zone_boundary_cm-1": null, "dispersion_cm-1": null, "density_of_states": null, "mean_frequency_cm-1": null, "zero_point_energy_meV_per_atom": null, "vibrational_entropy_J_per_K_mol_atoms": null, "isochoric_heat_capacity_J_per_K_mol_atoms": null}, "ground_state": {"method": "r²SCAN", "program": "our DFT code", "energy_above_hull_meV_per_atom": 0, "magnetic_order": "antiferromagnetic", "kind_of_order_is_decided_in_this_method": false}, "notes_on_the_results": {"notes": ["The imaginary modes weren't calculated again with more k-points, although too few can make one where the bands are steep.", "There are imaginary modes at 1 of the 6 wavevectors that were calculated. The lowest calculated mode is 41i cm⁻¹ at Γ. It has 65% of its kinetic energy on Ni and 34% on Ge, and moves the atoms mostly along c. Ni moves furthest. So in r²SCAN the crystal would distort at 0 K, but that functional can invent such a mode in a magnetic metal. In our test it gave a stable ferromagnet (hcp Co) a mode of about 250i cm⁻¹ in two codes, where PBEsol has a real one at 266 cm⁻¹. Only one calculated wavevector has an imaginary mode, and a large one, as in that test. So it may well be invented, and no number here counts as a value.", "The sums over the modes don't count as values, since they need every mode to be real. With every imaginary mode, which is 0.2% of all, taken as a real one of the same size, the sums over the zone give a mean frequency of 135 cm⁻¹, a zero-point energy of 25.2 meV per atom, and at 298 K an entropy of 39.0 and a heat capacity of 23.9 J/(K·mol of atoms). The lowest gap in the spectrum runs from 187 to 213 cm⁻¹.", "It's calculated as a metal, without LO–TO splitting, so if the real crystal has a gap, the top of each band of modes may be too low.", "The forces are those of its calculated antiferromagnetic order at 0 K.", "The remaining notes are on the crystal's structure and ground state.", "The magnetic order is undecided, since the lowest states are too close to rank with confidence. Only some starts reach its moments, and DFT often gives such a metal moments that the real one lacks, so this one's may not be real."]}, "run_times": {"this_property": ["Our DFT code, r²SCAN single point, 30 runs (spin-polarised): from 59 s (12 atoms, 384 k-points) to 19 min (24 atoms, 192 k-points) on 16 vCPUs (AMD EPYC), summing to 5.9 h.", "Our DFT code, r²SCAN single point (24 atoms, 192 k-points, spin-polarised): 33 min on 32 vCPUs (Intel Xeon).", "Our DFT code, r²SCAN single point, with its SCF unconverged (24 atoms, 192 k-points, spin-polarised): 30 min on 16 vCPUs (AMD EPYC).", "phonopy, phonon spectrum and thermal properties from given force constants (6 atoms): 2 s on 4 vCPUs (AMD EPYC).", "phonopy, phonon density of states from given force constants (6 atoms): 1 s on 4 vCPUs (AMD EPYC).", "phonopy, phonon dispersion from given force constants (6 atoms): 1 s on 4 vCPUs (AMD EPYC).", "Together these used 121 vCPU-hours."]}}